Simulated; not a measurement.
{"formula": "Y2BiO2", "space_group": "I4/mmm", "property": "pair of antisites", "of": {"defect": "Bi and Y on each other's sites", "charge": 0}, "method": {"name": "r²SCAN supercell, relaxed in a fixed cell", "program": "dft", "known_error": "It wasn't checked against measurement; in seven tests a larger cell changed it by up to 0.34 eV, and may change it by more where the two atoms aren't neighbours or leave their sites."}, "notes": ["Two nearby atoms of unlike elements, from among Bi and Y, were exchanged in a supercell of 60 atoms that repeats every 10.9 Å, and all atoms were relaxed in the fixed cell.", "The values leave out spin–orbit coupling."], "caution": "Some of these results are doubtful; see the notes after them.", "structure": {"cell": {"a": 3.869, "c": 13.49}, "sites": [["Y", "4e", 0, 0, 0.3314], ["Bi", "2a", 0, 0, 0], ["O", "4d", 0, 0.5, 0.25]], "relaxed_in": "r²SCAN", "starting_structure": "a calculated one from the Materials Project"}, "values": {"energy_to_exchange_two_nearby_atoms_eV": 7.8}, "ground_state": {"method": "r²SCAN", "program": "dft", "energy_above_hull_meV_per_atom": 0, "magnetic_order": "none"}, "notes_on_the_results": {"notes": ["The pair is Bi–Y (3.56 Å), whose exchange takes 7.80 eV.", "The mean distance to the atoms that were nearest to each site goes from 3.75 to 3.75 Å with Y on Bi's site and from 2.22 to 2.35 Å with Bi on Y's site. The distances that shorten by 0.4 Å or more, to under 3.6 Å, are 4 Bi–Y from 3.87 to 3.30 Å. Besides, 2 Bi move by 0.7 Å.", "A learned potential (PET-OMat) gave DFT its first guess. It finds the crystal itself ready to distort, which may be its own error, so it didn't look for other minima, and one may be lower."]}, "run_times": {"this_property": ["The learned potential PET-OMat, relaxations of a supercell with an antisite pair (60 atoms, 1 defect position): 43 s on 16 vCPUs (AMD EPYC).", "r²SCAN relaxation in a fixed cell, 2 runs (60 atoms, 16 k-points): 3.2 min (6 steps) and 7.2 min (5 steps) on 16 vCPUs (AMD EPYC).", "r²SCAN single point, 3 runs: from 17 s (5 atoms, 1,728 k-points) to 11 min (60 atoms, 144 k-points) on 16 vCPUs, summing to 17 min.", "r²SCAN single point (5 atoms, 192 k-points): 10 s on 4 vCPUs (Intel Xeon).", "Together these used 7.6 vCPU-hours.", "Its runs, timed or not, include those on the perfect crystal."]}}